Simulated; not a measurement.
{"formula": "Zn3In2S6", "space_group": "P3m1", "property": "relaxed structure and ground state", "method": {"name": "LAK", "program": "VASP 6.6.1", "in_general": "The crystal is relaxed with density functional theory in VASP, a plane-wave PAW code, using LAK, a meta-GGA functional, with spin. DFT starts from a learned potential's guess (PET-MAD or PET-OMat) where that lies near the starting structure, and from the starting structure too where the guess goes far. A few collinear magnetic orders are tried wherever a moment survives, and the relaxation keeps the starting symmetry unless such an order lowers it. All this is at 0 K, for perfectly ordered crystals, without zero-point energy, spin–orbit coupling, a Hubbard U or long-range dispersion forces. VASP gives the energies, forces and stresses, and our own optimiser moves the atoms and the cell, with the stress corrected for the finite cutoff."}, "values": {"volume_Å3_per_atom": 22.42, "density_g_per_cm3": 4.16, "formation_energy_eV_per_atom": -0.903, "band_gap_eV": 0.31, "least_direct_gap_eV": 0.31, "magnetic_order": "none"}, "structure": {"cell": {"a": 3.93, "c": 18.433}, "sites": [["Zn", "1a", 0, 0, 0], ["Zn", "1a", 0, 0, 0.4229], ["Zn", "1b", "1/3", "2/3", 0.5895], ["In", "1b", "1/3", "2/3", 0.1851], ["In", "1c", "2/3", "1/3", 0.7966], ["S", "1a", 0, 0, 0.2373], ["S", "1a", 0, 0, 0.5582], ["S", "1a", 0, 0, 0.8771], ["S", "1b", "1/3", "2/3", 0.0472], ["S", "1b", "1/3", "2/3", 0.3871], ["S", "1b", "1/3", "2/3", 0.7259]], "relaxed_in": "LAK", "starting_structure": "a calculated one from the Materials Project", "before_relaxation": {"space_group": "P3m1", "cell": {"a": 3.906, "c": 18.784}, "sites": [["Zn", "1a", 0, 0, 0], ["Zn", "1a", 0, 0, 0.4266], ["Zn", "1b", "1/3", "2/3", 0.5981], ["In", "1b", "1/3", "2/3", 0.1764], ["In", "1c", "2/3", "1/3", 0.8028], ["S", "1a", 0, 0, 0.2313], ["S", "1a", 0, 0, 0.5636], ["S", "1a", 0, 0, 0.8804], ["S", "1b", "1/3", "2/3", 0.0429], ["S", "1b", "1/3", "2/3", 0.3894], ["S", "1b", "1/3", "2/3", 0.7323]]}}, "notes_on_the_results": {"notes": ["Relaxed Zn₃In₂S₆: space group P3m1, 11 atoms in the primitive cell, 22.42 Å³ per atom, 4.16 g/cm³", "Neighbours: Zn1, Zn2 and Zn3 have 4 S at 2.26 to 2.51 Å [ZnS₄ tetrahedron, angles 104 to 114°]. In1 has 4 S (3 at 2.46 and 1 at 2.54 Å) [InS₄ tetrahedron, angles 106 to 113°]. In2 has 6 S (3 at 2.62 and 3 at 2.71 Å) [InS₆ octahedron, angles 85 to 97°]. S1 has 3 In at 2.46 Å. S2 has 4 Zn (3 at 2.34 and 1 at 2.49 Å). S3 and S6 have 1 Zn at 2.26 to 2.51 Å and 3 In at 2.62 to 2.71 Å. S4 has 3 Zn at 2.43 Å and 1 In at 2.54 Å. S5 has 3 Zn at 2.36 Å. The shortest Zn–Zn distance is 3.82 Å and In–In 3.93 Å.", "The strongest bonds, judged by their lengths, form layers, and the shortest contact between those is Zn–S at 3.42 Å.", "DFT ends in this structure both from the starting structure and from a learned potential's guess.", "Formation energy: −0.903 eV per atom, from hcp Zn (space group P6_3/mmc), tetragonal In (space group I4/mmm) and orthorhombic S₈ (space group Fddd).", "Magnetism: no moments survive from a start with parallel spins.", "Band gap (LAK): 0.31 eV, direct, at Γ."]}, "run_times": {"this_calculation": ["VASP, LAK single point, 4 runs (11 atoms): from 4.0 min (25 k-points, spin-polarised, light settings) to 6.3 min (128 k-points) on 4 vCPUs (AMD EPYC), summing to 21 min.", "The learned potential PET-OMat, finite-difference Hessian to precondition DFT's relaxation, 3 runs (11 atoms): 7 to 10 s each on 4 vCPUs (AMD EPYC), summing to 26 s.", "VASP, LAK relaxation, 3 runs (11 atoms): from 4.3 min (36 k-points, 6 steps) to 7.5 min (36 k-points, 9 steps) on 16 vCPUs, summing to 18 min.", "VASP, LAK single point with band energies (11 atoms, 144 k-points, bands at 90 k-points): 6.5 min on 16 vCPUs (Intel Xeon).", "Together these used 8.0 vCPU-hours."]}}